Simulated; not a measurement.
{"formula": "FeCoRhPt", "space_group": "I-4m2", "property": "relaxed structure and formation energy", "method": {"name": "r²SCAN", "program": "dft", "known_error": "On magnetic metals in our tests, it missed measured formation enthalpies by 0.08 eV per atom and volumes by 2% on average. Its competing phases and elements may have used any of our builds. Put on one zero, their energies agreed within 0.13 meV per atom in nine of ten, but about one magnetic run in fifty ended in another state."}, "notes": ["A learned potential took the relaxation's first steps, and DFT finished it. No distortion of lower symmetry was looked for, except any that an order of spins or orbitals brings, so the crystal may be unstable against one.", "The values with spin–orbit coupling rest on a further run, with no atom moved and the spins started along c. All the others leave it out.", "The hull is built from a list of measured and predicted phases of these elements, in the same method. Most of those were relaxed by a learned potential and then loosely by DFT, which in a few left the potential's cell as it was.", "In our tests the cohesive energies of 22 transition metals missed by 0.4 eV per atom on average, and a compound carries its elements' errors in proportion.", "The states at the Fermi level are averaged over about 0.1 eV.", "Our list of phases has no other structure of this formula, so none was compared.", "r²SCAN puts the magnetic metals Cr, Fe and Co too low in energy beside many of their compounds, so one that has been made can seem unstable, most of all where that element is among its competing phases. In our tests, the formation energies of CoSb, Co₂P, Zr₂Co, HfCo₂, FeGe, FeSi and Cr₃Si lay about 0.1 to 0.2 eV per atom above measured ones, but those of Pt's alloys with Cr or Fe (CrPt₃, FePt, FePt₃ and Fe₃Pt) lay about as far below.", "The magnetic orders were compared without spin–orbit coupling, which is strong on Rh, and can change which is lowest.", "r²SCAN can give a metal moments that are too large, or that the real one lacks, and can choose the wrong order."], "values": {"formation_energy_eV_per_atom": -0.18, "energy_above_hull_meV_per_atom": 32, "cohesive_energy_eV_per_atom": 5.31, "band_gap_eV": 0.0, "states_at_fermi_level_per_eV_per_atom": 0.58, "unenhanced_sommerfeld_coefficient_mJ_per_K2_per_mol_of_atoms": 1.36, "density_g_per_cm3": 12.84, "volume_Å3_per_atom": 13.35, "magnetic_order": "ferromagnetic", "kind_of_order_is_decided_in_this_method": true, "net_moment_μB_per_formula_unit": 6.58, "formation_energy_with_spin_orbit_eV_per_atom": -0.175, "band_gap_with_spin_orbit_eV": 0.0, "states_at_fermi_level_with_spin_orbit_per_eV_per_atom": 0.57, "dimensions_of_bonding": 3, "is_polar": false, "nearest_neighbours_Å": {"Co–Rh": 2.63, "Fe–Pt": 2.63, "Fe–Rh": 2.63}, "neighbours": {"Fe": "4 Rh at 2.63 Å, 4 Pt at 2.63 Å and 4 Co at 2.73 Å [cuboctahedron]", "Co": "4 Rh at 2.63 Å, 4 Pt at 2.63 Å and 4 Fe at 2.73 Å [cuboctahedron]", "Rh": "4 Fe at 2.63 Å, 4 Co at 2.63 Å and 4 Pt at 2.73 Å [cuboctahedron]", "Pt": "4 Fe at 2.63 Å, 4 Co at 2.63 Å and 4 Rh at 2.73 Å [cuboctahedron]"}, "shortest_distances_of_other_pairs_Å": {"Fe–Fe": 3.87, "Co–Co": 3.87, "Rh–Rh": 3.87, "Pt–Pt": 3.87}, "lowest_mixture_of_other_formulas": [{"formula": "FeCoPt2", "space_group": "P4/mmm", "share_of_atoms": 0.5, "formation_energy_eV_per_atom": -0.293, "structure_is_from": "OQMD"}, {"formula": "FeRh", "space_group": "Pm-3m", "share_of_atoms": 0.244, "formation_energy_eV_per_atom": -0.235, "structure_is_from": "the Materials Project"}, {"formula": "Co7Rh6", "space_group": "R-3m", "share_of_atoms": 0.232, "formation_energy_eV_per_atom": -0.029, "structure_is_from": "our own calculations"}, {"formula": "FeRh7", "space_group": "Fm-3m", "share_of_atoms": 0.024, "formation_energy_eV_per_atom": -0.065, "structure_is_from": "Alexandria"}], "energy_above_that_mixture_meV_per_atom": 32}, "structure": {"cell": {"a": 3.866, "c": 7.145}, "sites": [["Fe", "2a", 0, 0, 0], ["Co", "2b", 0, 0, 0.5], ["Rh", "2c", 0, 0.5, 0.25], ["Pt", "2d", 0, 0.5, 0.75]], "relaxed_in": "r²SCAN", "before_relaxation": {"source": "a calculated one from the Alexandria database", "space_group": "I-4m2", "cell": {"a": 3.815, "c": 7.392}, "sites": [["Fe", "2a", 0, 0, 0], ["Co", "2b", 0, 0, 0.5], ["Rh", "2c", 0, 0.5, 0.25], ["Pt", "2d", 0, 0.5, 0.75]]}}, "notes_on_the_results": {"notes": ["The formation energy is relative to ferromagnetic bcc Fe, ferromagnetic fcc Co (lower in r²SCAN than its usual form), fcc Rh and fcc Pt."]}, "run_times": {"relaxation_and_ground_state": ["The learned potential PET-OMat, first guess at the structure, which DFT may not use (4 atoms): 10 s on 4 vCPUs (AMD EPYC).", "r²SCAN single point, 12 runs: from 8 s (4 atoms, 800 k-points, light settings) to 98 s (16 atoms, 200 k-points, spin-polarised, light settings) on 4 vCPUs (AMD EPYC), summing to 5.2 min.", "r²SCAN single point, 5 runs (spin-polarised): from 18 s (8 atoms, 500 k-points, light settings) to 33 s (8 atoms, 1,944 k-points) on 16 vCPUs (AMD EPYC), summing to 1.9 min.", "r²SCAN relaxation (4 atoms, 800 k-points, spin-polarised, 8 steps): 36 s on 4 vCPUs (AMD EPYC).", "r²SCAN relaxation, 4 runs (spin-polarised): from 17 s (8 atoms, 384 k-points, 6 steps) to 52 s (8 atoms, 1,944 k-points, 4 steps) on 16 vCPUs (AMD EPYC), summing to 2.0 min.", "r²SCAN single point with band energies (4 atoms, 3,888 k-points, bands at 336 k-points, spin-polarised): 19 s on 16 vCPUs (AMD EPYC).", "r²SCAN single point with density of states (4 atoms, 15×15×15 k-mesh, spin-polarised): 19 s on 16 vCPUs (AMD EPYC).", "r²SCAN+SOC single point with density of states (4 atoms, 15×15×15 k-mesh): 49 s on 16 vCPUs (AMD EPYC).", "Together these used 1.8 vCPU-hours."]}}